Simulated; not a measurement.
{"series": "the reactions of one O vacancy (at O213, a vacancy of O) in a stack of amorphous HfO₂ on amorphous InGa₃Zn₂O₈, by the reagent", "what_changes": "the reagent", "about": "These values are gathered from the members' own records, and the series may have further members that aren't given here. A pair of members is compared in the methods that have both. The methods disagree on it if two put it in opposite orders, each by more than any stated margin, and it's otherwise too close to tell if one is within that margin. Signs are counted likewise. A percentage is null where the mean size is within the margin. Agreement between methods doesn't show that they're right.", "quantities": [{"quantity": "the barrier from the start, in eV", "methods_and_checks": [{"for": ["H that leaves", "a proton that strips its H"], "about": "Plane-wave PAW DFT, with waves that fade out about a cutoff of 510 eV and end at 561, the one k-point (¼, ¼, ¼) and 0.01 eV of Gaussian smearing. A learned potential proposed each route, and r²SCAN and HSE06 each relaxed its ends and its elastic band, unless a member's note says otherwise. The other hybrids are single points on HSE06's path, and the other functionals on r²SCAN's. Each member has its own lowest route, so the partner atoms can differ, as well as what the series changes. A route has a start and an end. Each is this route's own local minimum, with the reactants or the products side by side, and their lowest form can lie well under it. Against 10 measured activation energies of H₂'s reaction with dangling bonds and of the H's loss, with zero-point terms, HSE06 was 0.35 eV off on average (16% of their size). That missed our marks, but beat predicting no change between like cases. The others' mean misses were: HISS 0.36 eV (17%), r²SCAN 0.39 eV (18%). At the Si and Ge of a channel, its barriers counted from H₂ in the gas were on average 0.33 eV too low (21%), and its energies to free an H atom 0.48 eV too high (18%). Some of the measured barriers count from H₂ dissolved in the oxide, which could move that first error by 0.1 eV (6%) either way. Those are all in Si, SiGe, SiC or SiO₂, and no other material's, passivant's or step's energy was checked."}, {"for": ["H₂"], "about": "Plane-wave PAW DFT, with waves that fade out about a cutoff of 510 eV and end at 561, the one k-point (¼, ¼, ¼) and 0.01 eV of Gaussian smearing. A learned potential proposed each route, and r²SCAN and HSE06 each relaxed its ends and its elastic band, unless a member's note says otherwise. The other hybrids are single points on HSE06's path, and the other functionals on r²SCAN's. Each member has its own lowest route, so the partner atoms can differ, as well as what the series changes. A route has a start and an end. Each is this route's own local minimum, with the reactants or the products side by side, and their lowest form can lie well under it. A site alone was relaxed once from the clean stack's structure, with no search for lower forms. Against 10 measured activation energies of H₂'s reaction with dangling bonds and of the H's loss, with zero-point terms, HSE06 was 0.35 eV off on average (16% of their size). That missed our marks, but beat predicting no change between like cases. The others' mean misses were: HISS 0.36 eV (17%), r²SCAN 0.39 eV (18%). At the Si and Ge of a channel, its barriers counted from H₂ in the gas were on average 0.33 eV too low (21%), and its energies to free an H atom 0.48 eV too high (18%). Some of the measured barriers count from H₂ dissolved in the oxide, which could move that first error by 0.1 eV (6%) either way. Those are all in Si, SiGe, SiC or SiO₂, and no other material's, passivant's or step's energy was checked."}], "members": [{"member": "H that leaves", "note": "The step is H in the O vacancy → the vacancy + H on a nearby anion, in a cell of charge +1. The two paths differ in whether Zn58–O63 and Hf171–O255 change, so some of the functionals' spread may come from that.", "HSE06": 0.74, "HISS": 1.01, "r²SCAN": 0.77}, {"member": "H₂", "note": "The step is the O vacancy + H₂ → 2 H on its cations. The two paths differ in whether Zn57–O193 changes, so some of the functionals' spread may come from that.", "HSE06": 0.8, "HISS": 0.77, "r²SCAN": 0.79, "r²SCAN+rVV10": 0.8, "RPBE": 1.0}, {"member": "a proton that strips its H", "note": "The step is H in the O vacancy + H on a nearby anion → the vacancy + H₂, in a cell of charge +2.", "HSE06": 0.77, "HISS": 0.76, "r²SCAN": 0.74}], "agreement": {"margin": 0.05, "all methods": {"on_each_member's_sign": {"agree": 3, "disagree": 0}, "on_each_pair's_order": {"agree": 0, "disagree": 1, "too_close_to_tell": 2}}, "HISS against HSE06": {"on_each_member's_sign": {"agree": 3, "disagree": 0}, "on_each_pair's_order": {"agree": 0, "disagree": 1, "too_close_to_tell": 2}, "mean_difference": 0.0767, "mean_absolute_difference_as_percent_of_the_mean_size": 13.4, "mean_absolute_difference_in_changes_between_members_as_percent_of_their_mean_size": null}, "r²SCAN against HSE06": {"on_each_member's_sign": {"agree": 3, "disagree": 0}, "on_each_pair's_order": {"agree": 0, "disagree": 0, "too_close_to_tell": 3}, "mean_difference": -0.00333, "mean_absolute_difference_as_percent_of_the_mean_size": 3.0, "mean_absolute_difference_in_changes_between_members_as_percent_of_their_mean_size": null}}}, {"quantity": "the reverse barrier, in eV", "methods_and_checks": [{"for": ["H that leaves", "a proton that strips its H"], "about": "Plane-wave PAW DFT, with waves that fade out about a cutoff of 510 eV and end at 561, the one k-point (¼, ¼, ¼) and 0.01 eV of Gaussian smearing. A learned potential proposed each route, and r²SCAN and HSE06 each relaxed its ends and its elastic band, unless a member's note says otherwise. The other hybrids are single points on HSE06's path, and the other functionals on r²SCAN's. Each member has its own lowest route, so the partner atoms can differ, as well as what the series changes. A route has a start and an end. Each is this route's own local minimum, with the reactants or the products side by side, and their lowest form can lie well under it. Against 10 measured activation energies of H₂'s reaction with dangling bonds and of the H's loss, with zero-point terms, HSE06 was 0.35 eV off on average (16% of their size). That missed our marks, but beat predicting no change between like cases. The others' mean misses were: HISS 0.36 eV (17%), r²SCAN 0.39 eV (18%). At the Si and Ge of a channel, its barriers counted from H₂ in the gas were on average 0.33 eV too low (21%), and its energies to free an H atom 0.48 eV too high (18%). Some of the measured barriers count from H₂ dissolved in the oxide, which could move that first error by 0.1 eV (6%) either way. Those are all in Si, SiGe, SiC or SiO₂, and no other material's, passivant's or step's energy was checked."}, {"for": ["H₂"], "about": "Plane-wave PAW DFT, with waves that fade out about a cutoff of 510 eV and end at 561, the one k-point (¼, ¼, ¼) and 0.01 eV of Gaussian smearing. A learned potential proposed each route, and r²SCAN and HSE06 each relaxed its ends and its elastic band, unless a member's note says otherwise. The other hybrids are single points on HSE06's path, and the other functionals on r²SCAN's. Each member has its own lowest route, so the partner atoms can differ, as well as what the series changes. A route has a start and an end. Each is this route's own local minimum, with the reactants or the products side by side, and their lowest form can lie well under it. A site alone was relaxed once from the clean stack's structure, with no search for lower forms. Against 10 measured activation energies of H₂'s reaction with dangling bonds and of the H's loss, with zero-point terms, HSE06 was 0.35 eV off on average (16% of their size). That missed our marks, but beat predicting no change between like cases. The others' mean misses were: HISS 0.36 eV (17%), r²SCAN 0.39 eV (18%). At the Si and Ge of a channel, its barriers counted from H₂ in the gas were on average 0.33 eV too low (21%), and its energies to free an H atom 0.48 eV too high (18%). Some of the measured barriers count from H₂ dissolved in the oxide, which could move that first error by 0.1 eV (6%) either way. Those are all in Si, SiGe, SiC or SiO₂, and no other material's, passivant's or step's energy was checked."}], "members": [{"member": "H that leaves", "note": "The step is H in the O vacancy → the vacancy + H on a nearby anion, in a cell of charge +1. The two paths differ in whether Zn58–O63 and Hf171–O255 change, so some of the functionals' spread may come from that.", "HSE06": 1.36, "HISS": 1.47, "r²SCAN": 1.32}, {"member": "H₂", "note": "The step is the O vacancy + H₂ → 2 H on its cations. The two paths differ in whether Zn57–O193 changes, so some of the functionals' spread may come from that.", "HSE06": 0.65, "HISS": 0.92, "r²SCAN": 0.54, "r²SCAN+rVV10": 0.53, "RPBE": 0.29}, {"member": "a proton that strips its H", "note": "The step is H in the O vacancy + H on a nearby anion → the vacancy + H₂, in a cell of charge +2.", "HSE06": 0.67, "HISS": 0.72, "r²SCAN": 0.73}], "agreement": {"margin": 0.05, "all methods": {"on_each_member's_sign": {"agree": 3, "disagree": 0}, "on_each_pair's_order": {"agree": 2, "disagree": 1}}, "HISS against HSE06": {"on_each_member's_sign": {"agree": 3, "disagree": 0}, "on_each_pair's_order": {"agree": 2, "disagree": 0, "too_close_to_tell": 1}, "mean_difference": 0.143, "mean_absolute_difference_as_percent_of_the_mean_size": 16.0, "mean_absolute_difference_in_changes_between_members_as_percent_of_their_mean_size": 31.0}, "r²SCAN against HSE06": {"on_each_member's_sign": {"agree": 3, "disagree": 0}, "on_each_pair's_order": {"agree": 2, "disagree": 0, "too_close_to_tell": 1}, "mean_difference": -0.03, "mean_absolute_difference_as_percent_of_the_mean_size": 7.8, "mean_absolute_difference_in_changes_between_members_as_percent_of_their_mean_size": 23.9}}}, {"quantity": "the reaction energy, in eV", "methods_and_checks": [{"for": ["H that leaves", "a proton that strips its H"], "about": "Plane-wave PAW DFT, with waves that fade out about a cutoff of 510 eV and end at 561, the one k-point (¼, ¼, ¼) and 0.01 eV of Gaussian smearing. A learned potential proposed each route, and r²SCAN and HSE06 each relaxed its ends and its elastic band, unless a member's note says otherwise. The other hybrids are single points on HSE06's path, and the other functionals on r²SCAN's. Each member has its own lowest route, so the partner atoms can differ, as well as what the series changes. A route has a start and an end. Each is this route's own local minimum, with the reactants or the products side by side, and their lowest form can lie well under it. Against 10 measured activation energies of H₂'s reaction with dangling bonds and of the H's loss, with zero-point terms, HSE06 was 0.35 eV off on average (16% of their size). That missed our marks, but beat predicting no change between like cases. The others' mean misses were: HISS 0.36 eV (17%), r²SCAN 0.39 eV (18%). At the Si and Ge of a channel, its barriers counted from H₂ in the gas were on average 0.33 eV too low (21%), and its energies to free an H atom 0.48 eV too high (18%). Some of the measured barriers count from H₂ dissolved in the oxide, which could move that first error by 0.1 eV (6%) either way. Those are all in Si, SiGe, SiC or SiO₂, and no other material's, passivant's or step's energy was checked."}, {"for": ["H₂"], "about": "Plane-wave PAW DFT, with waves that fade out about a cutoff of 510 eV and end at 561, the one k-point (¼, ¼, ¼) and 0.01 eV of Gaussian smearing. A learned potential proposed each route, and r²SCAN and HSE06 each relaxed its ends and its elastic band, unless a member's note says otherwise. The other hybrids are single points on HSE06's path, and the other functionals on r²SCAN's. Each member has its own lowest route, so the partner atoms can differ, as well as what the series changes. A route has a start and an end. Each is this route's own local minimum, with the reactants or the products side by side, and their lowest form can lie well under it. A site alone was relaxed once from the clean stack's structure, with no search for lower forms. Against 10 measured activation energies of H₂'s reaction with dangling bonds and of the H's loss, with zero-point terms, HSE06 was 0.35 eV off on average (16% of their size). That missed our marks, but beat predicting no change between like cases. The others' mean misses were: HISS 0.36 eV (17%), r²SCAN 0.39 eV (18%). At the Si and Ge of a channel, its barriers counted from H₂ in the gas were on average 0.33 eV too low (21%), and its energies to free an H atom 0.48 eV too high (18%). Some of the measured barriers count from H₂ dissolved in the oxide, which could move that first error by 0.1 eV (6%) either way. Those are all in Si, SiGe, SiC or SiO₂, and no other material's, passivant's or step's energy was checked."}], "members": [{"member": "H that leaves", "note": "The step is H in the O vacancy → the vacancy + H on a nearby anion, in a cell of charge +1. The two paths differ in whether Zn58–O63 and Hf171–O255 change, so some of the functionals' spread may come from that.", "HSE06": -0.62, "HISS": -0.46, "r²SCAN": -0.55}, {"member": "H₂", "note": "The step is the O vacancy + H₂ → 2 H on its cations. The two paths differ in whether Zn57–O193 changes, so some of the functionals' spread may come from that.", "HSE06": 0.15, "HISS": -0.15, "r²SCAN": 0.25, "r²SCAN+rVV10": 0.27, "RPBE": 0.72}, {"member": "a proton that strips its H", "note": "The step is H in the O vacancy + H on a nearby anion → the vacancy + H₂, in a cell of charge +2.", "HSE06": 0.1, "HISS": 0.03, "r²SCAN": 0.01}], "agreement": {"margin": 0.05, "all methods": {"on_each_member's_sign": {"agree": 1, "disagree": 1, "too_close_to_tell": 1}, "on_each_pair's_order": {"agree": 2, "disagree": 1}}, "HISS against HSE06": {"on_each_member's_sign": {"agree": 1, "disagree": 1, "too_close_to_tell": 1}, "on_each_pair's_order": {"agree": 2, "disagree": 0, "too_close_to_tell": 1}, "mean_difference": -0.07, "mean_absolute_difference_as_percent_of_the_mean_size": 60.9, "mean_absolute_difference_in_changes_between_members_as_percent_of_their_mean_size": 59.7}, "r²SCAN against HSE06": {"on_each_member's_sign": {"agree": 2, "disagree": 0, "too_close_to_tell": 1}, "on_each_pair's_order": {"agree": 2, "disagree": 0, "too_close_to_tell": 1}, "mean_difference": 0.0267, "mean_absolute_difference_as_percent_of_the_mean_size": 29.9, "mean_absolute_difference_in_changes_between_members_as_percent_of_their_mean_size": 24.7}}}]}